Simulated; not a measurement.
{"material": "PbZr₀.₂₅Ti₀.₇₅O₃/SrSn₀.₇₅Ti₀.₂₅O₃ on SrTiO₃(001)", "family": "junctions of perovskite oxides", "design": {"substrate": "SrTiO3", "face": "001", "first": "PbZr0.25Ti0.75O3", "second": "SrSn0.75Ti0.25O3"}, "junction": "PbZr₀.₂₅Ti₀.₇₅O₃/SrSn₀.₇₅Ti₀.₂₅O₃ on SrTiO₃(001)", "structure": "perovskite", "substrate": "SrTiO₃", "face": "(001)", "method": {"program": "dft", "version": "0.2.0 for most permittivities and relaxations of superlattices", "settings": "PAW at 520 eV. Each layer is relaxed in r²SCAN as a strained bulk crystal. Its band edges are those of a dielectric-dependent hybrid, which is PBE0 with its share of exact exchange set once to the inverse of the layer's electronic permittivity in r²SCAN. r²SCAN adds the shifts from a finer k-mesh and from spin–orbit coupling. The potentials at the atoms of an r²SCAN superlattice line up the two layers, whose middles are held while the interfaces relax, and the barriers are the mean of its two interfaces'."}, "check_against_measurements": {"summary": "The barrier for holes was compared with five measured junctions (Schafranek et al., 2011; Treske et al., 2015; Baniecki et al., 2017; Kim et al., 2019; Hoffmann et al., 2026), which are too few for a verdict. Two of the five are photoemission values that their authors think 0.3 and 0.4 eV too small, and two more junctions were left out since laboratories disagree. Its mean error was 0.58 eV in a value, more than the measured values' mean size of 0.34 eV, and 0.43 eV in a change between two junctions, which beats predicting no change (0.73 eV) only through one of the five. Two barriers calculated as 1.1 eV were measured as 0.16 and 0.30 eV, and one calculated as −0.54 eV as 0.15 eV. HSE06, which hadn't been chosen beforehand, did better on the same five, with 0.37 eV in a value and 0.16 eV in a change. The barrier for electrons did worse than predicting no change, with a mean error of 1.2 eV on six junctions, whose values were derived from valence offsets and gaps, or from tunnelling fits that their authors call underestimates (Kim et al., 2017 and 2019; Cho et al., 2021). Alloys and the gaps are unchecked.", "properties": {"barrier for holes": {"bar": "missed, with too few cases, an error in a change of 0.43 eV, against a bar of 0.35 and 0.73 for predicting no change, and an error in a value of 0.58 eV, against a bar of 0.17", "least_change_taken_as_resolved": "0.75 eV"}}, "failed": {"barrier for electrons": "an error in a change of 0.83 eV, against a bar of 0.13 and 0.27 for predicting no change"}}, "warnings": "An alloy is one small ordered cell, the interfaces are undoped, and the atoms don't vibrate. Whether a layer could be grown, or would relax its strain, separate or take another structure, is untested. Each bulk layer keeps a centre of inversion, so a ferroelectric is calculated unpolarised. The superlattice's free planes can polarise. In five junctions with a titanate, barring their moves in the plane changed the r²SCAN line-up by up to 0.05 eV. Relaxed in the DFT code's r²SCAN, eleven alloys' lattice constants lay from 0.1% below to 0.8% above the interpolated ones, so an alloy's strains can be out by that much. Two B cations in equal amounts are in rock-salt order, whose gap may be far from a random alloy's. The layers share an AO plane at one interface and a BO₂ plane at the other, and the barriers are the mean of the two. Those planes leave no charge even where the cations' valences differ, so any electron gas is left out.", "definitions": "The barrier for electrons is the second layer's conduction edge less the first's, and that for holes is the first's valence edge less the second's. Of the four methods, the last is the result, and the only one that the check against measurements speaks of. The substrate only sets the lattice in the plane. Strain is positive under tension, against a lattice that in an alloy is interpolated linearly between calculated ones.", "barriers_from_the_first_layer_into_the_second_eV": {"r²SCAN": {"electrons": 1.254, "holes": 0.862}, "HSE06": {"electrons": 1.08, "holes": 1.239}, "dielectric-dependent hybrid": {"electrons": 1.399, "holes": 1.665}, "that hybrid with spin–orbit coupling": {"electrons": 1.422, "holes": 1.658}}, "calculated_alignment": "straddling (type I)", "layers": [{"material": "PbZr₀.₂₅Ti₀.₇₅O₃", "is_an_ordered_model_of_an_alloy": true, "strains_along_the_cell_vectors_in_the_plane_percent": [-1.97, -1.97], "principal_strains_in_the_plane_percent": [-1.97, -1.97], "strain_along_the_growth_percent": 2.17, "mean_bonds_A": {"Zr–O": 2.076, "Ti–O": 1.969}, "mean_B_O_B_angles_degrees": {"in the plane": 164.9, "across the plane": 177.3}, "electronic_permittivity_r2scan": 7.16, "share_of_exact_exchange": 0.14, "orbitals_of_the_edges_r2scan": {"valence": {"O 2p": 0.74, "Pb 6s": 0.256}, "conduction": {"Ti 3d": 0.999}}, "gap_eV": {"r²SCAN": 1.769, "HSE06": 2.576, "dielectric-dependent hybrid": 2.457, "that hybrid with spin–orbit coupling": 2.437}, "structure_before_relaxing_A": {"symbols": ["O", "O", "O", "O", "O", "O", "O", "O", "O", "O", "O", "O", "Zr", "Ti", "Ti", "Ti", "Pb", "Pb", "Pb", "Pb"], "cell": [[5.524, 0.0, 0.0], [0.0, 5.524, 0.0], [0.0, 0.0, 8.064696]], "positions": [[1.2429, 1.5191, -0.20162], [4.0049, 1.2429, 0.20162], [1.5191, 4.2811, -0.20162], [4.2811, 4.0049, 0.20162], [0.276197, 0.0, 2.016174], [2.485803, 2.762, 2.016174], [1.2429, 1.5191, 4.233968], [4.0049, 1.2429, 3.830728], [1.5191, 4.2811, 4.233968], [4.2811, 4.0049, 3.830728], [-0.276197, 0.0, 6.048522], [3.038197, 2.762, 6.048522], [0.0, 0.0, 0.0], [2.762, 2.762, 0.0], [0.0, 0.0, 4.032348], [2.762, 2.762, 4.032348], [2.762, 0.0, 2.016174], [0.0, 2.762, 2.016174], [2.762, 0.0, 6.048522], [0.0, 2.762, 6.048522]]}, "structure_after_relaxing_A": {"symbols": ["O", "O", "O", "O", "O", "O", "O", "O", "O", "O", "O", "O", "Zr", "Ti", "Ti", "Ti", "Pb", "Pb", "Pb", "Pb"], "cell": [[5.524, 0.0, 0.0], [-0.0, 5.524, 0.0], [-0.000894, -0.012095, 8.141715]], "positions": [[1.14001, 1.706443, 8.126948], [3.805673, 1.141192, 0.03395], [1.717433, 4.370713, 8.107765], [4.383096, 3.805463, 0.014766], [0.040062, -0.023537, 2.102777], [2.718364, 2.781749, 2.052138], [1.457806, 1.299784, 4.082623], [4.217499, 1.451947, 4.034879], [1.305607, 4.059958, 4.106835], [4.0653, 4.212122, 4.059091], [5.483045, 0.011443, 6.038938], [2.804742, 2.730156, 6.089576], [0.0, 0.0, -0.0], [2.762, 2.762, -0.0], [-0.000447, -0.006047, 4.070857], [2.761553, 2.755953, 4.070857], [2.757627, -0.015048, 2.102555], [0.016777, 2.75997, 2.101288], [2.765479, 0.002953, 6.039159], [-0.017671, 2.751935, 6.040427]]}}, {"material": "SrSn₀.₇₅Ti₀.₂₅O₃", "is_an_ordered_model_of_an_alloy": true, "strains_along_the_cell_vectors_in_the_plane_percent": [-2.63, -2.63], "principal_strains_in_the_plane_percent": [-2.63, -2.63], "strain_along_the_growth_percent": 2.78, "mean_bonds_A": {"Sn–O": 2.037, "Ti–O": 1.959}, "mean_B_O_B_angles_degrees": {"in the plane": 156.7, "across the plane": 179.8}, "electronic_permittivity_r2scan": 4.21, "share_of_exact_exchange": 0.238, "orbitals_of_the_edges_r2scan": {"valence": {"O 2p": 0.987, "Sr 4p": 0.006}, "conduction": {"O 2s": 0.019, "O 2p": 0.12, "Sn 5s": 0.008, "Sn 5p": 0.043, "Ti 3d": 0.792, "Sr 5s": 0.016}}, "gap_eV": {"r²SCAN": 3.885, "HSE06": 4.896, "dielectric-dependent hybrid": 5.521, "that hybrid with spin–orbit coupling": 5.517}, "structure_before_relaxing_A": {"symbols": ["O", "O", "O", "O", "O", "O", "O", "O", "O", "O", "O", "O", "Sn", "Sn", "Sn", "Ti", "Sr", "Sr", "Sr", "Sr"], "cell": [[5.524, 0.0, 0.0], [0.0, 5.524, 0.0], [0.0, 0.0, 8.152152]], "positions": [[1.2429, 1.5191, -0.2038], [4.0049, 1.2429, 0.2038], [1.5191, 4.2811, -0.2038], [4.2811, 4.0049, 0.2038], [0.276206, 0.0, 2.038038], [2.485794, 2.762, 2.038038], [1.5191, 1.2429, 4.279875], [4.2811, 1.5191, 3.872276], [1.2429, 4.0049, 4.279875], [4.0049, 4.2811, 3.872276], [-0.276206, 0.0, 6.114114], [3.038206, 2.762, 6.114114], [0.0, 0.0, 0.0], [2.762, 2.762, 0.0], [0.0, 0.0, 4.076076], [2.762, 2.762, 4.076076], [2.762, 0.0, 2.038038], [0.0, 2.762, 2.038038], [2.762, 0.0, 6.114114], [0.0, 2.762, 6.114114]]}, "structure_after_relaxing_A": {"symbols": ["O", "O", "O", "O", "O", "O", "O", "O", "O", "O", "O", "O", "Sn", "Sn", "Sn", "Ti", "Sr", "Sr", "Sr", "Sr"], "cell": [[5.524, 0.0, 0.0], [0.0, 5.524, 0.0], [-4e-06, -0.001248, 8.246068]], "positions": [[1.042528, 1.719248, 8.243219], [3.8035, 1.042524, 0.002263], [1.720496, 4.480227, 8.243805], [4.481468, 3.803504, 0.002849], [0.00331, -0.000312, 2.070605], [2.758931, 2.761491, 2.11463], [1.645687, 1.182326, 4.124663], [4.341052, 1.645072, 4.121358], [1.182944, 3.877679, 4.12471], [3.87831, 4.340426, 4.121405], [5.520687, -0.000936, 6.175463], [2.765065, 2.761261, 6.131438], [-0.0, -0.0, -0.0], [2.762, 2.762, -0.0], [-2e-06, -0.000624, 4.123034], [2.761998, 2.761376, 4.123034], [2.76174, -0.000823, 2.109534], [0.001018, 2.761009, 2.109527], [2.762256, -0.000426, 6.136534], [-0.001022, 2.761742, 6.136541]]}}], "superlattice": {"thicknesses_A": {"PbZr₀.₂₅Ti₀.₇₅O₃": 22.4, "SrSn₀.₇₅Ti₀.₂₅O₃": 26.8}, "atoms_held": [1, 3, 6, 8, 11, 14, 17, 20, 23, 26, 29, 31, 34, 36, 39, 42, 45, 48, 51, 53, 56, 59, 63, 66, 70, 73, 76, 79, 82, 85, 89, 92, 95, 98, 102, 105, 108, 111, 115, 118], "structure_before_relaxing_A": {"symbols": ["O", "O", "O", "O", "O", "O", "O", "O", "O", "O", "O", "O", "O", "O", "O", "O", "O", "O", "O", "O", "O", "O", "O", "O", "O", "O", "O", "O", "O", "O", "O", "O", "O", "Zr", "Zr", "Zr", "Ti", "Ti", "Ti", "Ti", "Ti", "Ti", "Ti", "Ti", "Pb", "Pb", "Pb", "Pb", "Pb", "Pb", "Pb", "Pb", "Pb", "Pb", "Pb", "O", "O", "O", "O", "O", "O", "O", "O", "O", "O", "O", "O", "O", "O", "O", "O", "O", "O", "O", "O", "O", "O", "O", "O", "O", "O", "O", "O", "O", "O", "O", "O", "O", "O", "O", "O", "O", "O", "O", "Sn", "Sn", "Sn", "Sn", "Sn", "Sn", "Sn", "Sn", "Sn", "Sn", "Ti", "Ti", "Ti", "Sr", "Sr", "Sr", "Sr", "Sr", "Sr", "Sr", "Sr", "Sr", "Sr", "Sr", "Sr", "Sr"], "cell": [[5.524, 0.0, 0.0], [-0.0, 5.524, 0.0], [-0.002472, -0.037317, 49.189437]], "positions": [[1.138432, 1.681221, 49.174671], [1.14001, 1.706443, 8.126948], [1.139116, 1.694348, 16.268663], [3.804779, 1.129097, 8.175665], [3.803885, 1.117002, 16.31738], [1.715855, 4.345491, 49.155488], [1.717433, 4.370713, 8.107765], [1.716539, 4.358618, 16.24948], [4.382202, 3.793368, 8.156481], [4.381308, 3.781273, 16.298196], [0.040062, 5.500463, 2.102777], [0.039168, 5.488368, 10.244492], [0.038274, 5.476273, 18.386207], [2.718364, 2.781749, 2.052138], [2.71747, 2.769654, 10.193853], [2.716576, 2.757559, 18.335568], [1.457806, 1.299784, 4.082623], [1.456912, 1.287689, 12.224338], [1.456018, 1.275594, 20.366053], [4.217499, 1.451947, 4.034879], [4.216605, 1.439852, 12.176594], [4.215711, 1.427757, 20.318309], [1.305607, 4.059958, 4.106835], [1.304713, 4.047863, 12.24855], [1.303819, 4.035768, 20.390265], [4.0653, 4.212122, 4.059091], [4.064406, 4.200027, 12.200806], [4.063512, 4.187932, 20.342521], [5.483045, 0.011443, 6.038938], [5.482151, -0.000652, 14.180653], [2.804742, 2.730156, 6.089576], [2.803848, 2.718061, 14.231291], [2.802954, 2.705966, 22.373006], [-0.0, -0.0, 0.0], [5.523106, 5.511905, 8.141715], [5.522212, 5.49981, 16.28343], [2.761106, 2.749905, 8.141715], [2.760212, 2.73781, 16.28343], [5.523553, 5.517953, 4.070857], [5.522659, 5.505858, 12.212572], [5.521765, 5.493763, 20.354287], [2.761553, 2.755953, 4.070857], [2.760659, 2.743858, 12.212572], [2.759765, 2.731763, 20.354287], [2.757627, 5.508952, 2.102555], [2.756733, 5.496857, 10.24427], [2.755839, 5.484762, 18.385985], [0.016777, 2.75997, 2.101288], [0.015883, 2.747875, 10.243003], [0.014989, 2.73578, 18.384718], [2.765479, 0.002953, 6.039159], [2.764585, -0.009142, 14.180874], [5.506329, 2.751935, 6.040427], [5.505435, 2.73984, 14.182142], [5.504541, 2.727745, 22.323857], [1.040072, 1.686923, 24.448384], [1.040068, 1.685675, 32.694452], [1.040064, 1.684427, 40.94052], [3.80104, 1.008951, 24.453496], [3.801036, 1.007703, 32.699564], [3.801032, 1.006455, 40.945632], [3.8035, 1.042524, 0.002263], [1.71804, 4.447902, 24.44897], [1.718036, 4.446654, 32.695038], [1.718032, 4.445406, 40.941106], [4.479008, 3.769931, 24.454082], [4.479004, 3.768683, 32.70015], [4.479, 3.767435, 40.946218], [4.481468, 3.803504, 0.002849], [0.00085, 5.490115, 26.521838], [0.000846, 5.488867, 34.767906], [0.000842, 5.487619, 43.013974], [2.756471, 2.727918, 26.565863], [2.756467, 2.72667, 34.811931], [2.756463, 2.725422, 43.057999], [1.643227, 1.148753, 28.575896], [1.643223, 1.147505, 36.821964], [1.643219, 1.146257, 45.068032], [4.338592, 1.611499, 28.572591], [4.338588, 1.610251, 36.818659], [4.338584, 1.609003, 45.064727], [1.180484, 3.844106, 28.575943], [1.18048, 3.842858, 36.822011], [1.180476, 3.84161, 45.068079], [3.87585, 4.306853, 28.572638], [3.875846, 4.305605, 36.818706], [3.875842, 4.304357, 45.064774], [5.518231, 5.490739, 22.380628], [5.518227, 5.489491, 30.626696], [5.518223, 5.488243, 38.872764], [5.518219, 5.486995, 47.118832], [2.762605, 2.727688, 30.582671], [2.762601, 2.72644, 38.828739], [2.762597, 2.725192, 47.074807], [5.52154, 5.490427, 24.451233], [5.521536, 5.489179, 32.697301], [5.521532, 5.487931, 40.943369], [2.75954, 2.728427, 24.451233], [2.759536, 2.727179, 32.697301], [2.759532, 2.725931, 40.943369], [2.762, 2.762, 0.0], [5.521538, 5.489803, 28.574267], [5.521534, 5.488555, 36.820335], [5.52153, 5.487307, 45.066403], [2.759538, 2.727803, 28.574267], [2.759534, 2.726555, 36.820335], [2.75953, 2.725307, 45.066403], [2.75928, 5.489604, 26.560767], [2.759276, 5.488356, 34.806835], [2.759272, 5.487108, 43.052903], [5.522558, 2.727436, 26.56076], [-0.001446, 2.726188, 34.806828], [-0.00145, 2.72494, 43.052896], [2.7598, 5.491249, 22.341699], [2.759796, 5.490001, 30.587767], [2.759792, 5.488753, 38.833835], [2.759788, 5.487505, 47.079903], [5.520518, 2.728169, 30.587774], [5.520514, 2.726921, 38.833842], [5.52051, 2.725673, 47.07991]]}, "structure_after_relaxing_A": {"symbols": ["O", "O", "O", "O", "O", "O", "O", "O", "O", "O", "O", "O", "O", "O", "O", "O", "O", "O", "O", "O", "O", "O", "O", "O", "O", "O", "O", "O", "O", "O", "O", "O", "O", "Zr", "Zr", "Zr", "Ti", "Ti", "Ti", "Ti", "Ti", "Ti", "Ti", "Ti", "Pb", "Pb", "Pb", "Pb", "Pb", "Pb", "Pb", "Pb", "Pb", "Pb", "Pb", "O", "O", "O", "O", "O", "O", "O", "O", "O", "O", "O", "O", "O", "O", "O", "O", "O", "O", "O", "O", "O", "O", "O", "O", "O", "O", "O", "O", "O", "O", "O", "O", "O", "O", "O", "O", "O", "O", "O", "Sn", "Sn", "Sn", "Sn", "Sn", "Sn", "Sn", "Sn", "Sn", "Sn", "Ti", "Ti", "Ti", "Sr", "Sr", "Sr", "Sr", "Sr", "Sr", "Sr", "Sr", "Sr", "Sr", "Sr", "Sr", "Sr"], "cell": [[5.524, 0.0, 0.0], [0.0, 5.524, 0.0], [-0.002472, -0.037317, 49.189437]], "positions": [[1.038701, 1.709553, 49.133296], [1.14001, 1.706443, 8.126948], [1.138432, 1.695848, 16.273604], [3.804779, 1.129097, 8.175665], [3.803428, 1.116104, 16.310362], [1.746248, 4.443906, 49.12468], [1.717433, 4.370713, 8.107765], [1.716462, 4.357702, 16.254127], [4.382202, 3.793368, 8.156481], [4.383919, 3.779534, 16.299229], [0.034052, 5.502958, 2.116623], [0.039168, 5.488368, 10.244492], [0.0271, 5.483147, 18.395607], [2.730452, 2.768655, 2.106035], [2.71747, 2.769654, 10.193853], [2.729453, 2.750212, 18.333553], [1.457621, 1.298175, 4.10309], [1.456912, 1.287689, 12.224338], [1.465032, 1.267588, 20.378064], [4.218885, 1.451612, 4.064191], [4.216605, 1.439852, 12.176594], [4.206429, 1.415282, 20.345679], [1.304909, 4.059652, 4.121101], [1.304713, 4.047863, 12.24855], [1.317249, 4.049004, 20.38718], [4.065225, 4.212539, 4.081994], [4.064406, 4.200027, 12.200806], [4.059053, 4.19654, 20.36177], [5.488838, 0.006875, 6.049206], [5.482151, -0.000652, 14.180653], [2.797156, 2.733879, 6.104492], [2.803848, 2.718061, 14.231291], [2.787426, 2.724452, 22.335209], [-0.000152, -0.001074, -0.006096], [5.523106, 5.511905, 8.141715], [5.522579, 5.500445, 16.29031], [2.761106, 2.749905, 8.141715], [2.761811, 2.737164, 16.282566], [5.521498, 5.519537, 4.079542], [5.522659, 5.505858, 12.212572], [5.523068, 5.495382, 20.378019], [2.761476, 2.756884, 4.103035], [2.760659, 2.743858, 12.212572], [2.759692, 2.732394, 20.3465], [2.748928, 5.518085, 2.137439], [2.756733, 5.496857, 10.24427], [2.757703, 5.488001, 18.39059], [0.006993, 2.765049, 2.136062], [0.015883, 2.747875, 10.243003], [0.011205, 2.736714, 18.387399], [2.765459, 0.001151, 6.054992], [2.764585, -0.009142, 14.180874], [5.512998, 2.753057, 6.05594], [5.505435, 2.73984, 14.182142], [5.508991, 2.732022, 22.326602], [1.039811, 1.687704, 24.457243], [1.040068, 1.685675, 32.694452], [1.041401, 1.683233, 40.928892], [3.794065, 1.002676, 24.449217], [3.801036, 1.007703, 32.699564], [3.80334, 1.008269, 40.934892], [3.774792, 1.03966, -0.031823], [1.72509, 4.456907, 24.425941], [1.718036, 4.446654, 32.695038], [1.716919, 4.444833, 40.928801], [4.479686, 3.771446, 24.467454], [4.479004, 3.768683, 32.70015], [4.477976, 3.769631, 40.935095], [4.483194, 3.772495, -0.038514], [0.006823, 5.488437, 26.512094], [0.000846, 5.488867, 34.767906], [0.004833, 5.486736, 42.994194], [2.752977, 2.73127, 26.559781], [2.756467, 2.72667, 34.811931], [2.752931, 2.726384, 43.036556], [1.642543, 1.149727, 28.572002], [1.643223, 1.147505, 36.821964], [1.639057, 1.15082, 45.041685], [4.337211, 1.610475, 28.56751], [4.338588, 1.610251, 36.818659], [4.336243, 1.606072, 45.029503], [1.180736, 3.844383, 28.576618], [1.18048, 3.842858, 36.822011], [1.185118, 3.846643, 45.044947], [3.876631, 4.305871, 28.566801], [3.875846, 4.305605, 36.818706], [3.879658, 4.301852, 45.032798], [5.504741, 5.500545, 22.342552], [5.517359, 5.490437, 30.623308], [5.518223, 5.488243, 38.872764], [5.509573, 5.488383, 47.082547], [2.763358, 2.727765, 30.580253], [2.762601, 2.72644, 38.828739], [2.773914, 2.719643, 47.033472], [5.520965, 5.491855, 24.430484], [5.521536, 5.489179, 32.697301], [5.522128, 5.488336, 40.933226], [2.758987, 2.729478, 24.447982], [2.759536, 2.727179, 32.697301], [2.759718, 2.726393, 40.93438], [2.761949, 2.760915, -0.027847], [5.521464, 5.489578, 28.567823], [5.521534, 5.488555, 36.820335], [5.521621, 5.487913, 45.037798], [2.758584, 2.727935, 28.573808], [2.759534, 2.726555, 36.820335], [2.761338, 2.725566, 45.042661], [2.758633, 5.4899, 26.553253], [2.759276, 5.488356, 34.806835], [2.759159, 5.489011, 43.032887], [5.520884, 2.727194, 26.565103], [-0.001446, 2.726188, 34.806828], [0.000489, 2.726865, 43.032923], [2.759496, 5.493822, 22.28292], [2.759575, 5.489312, 30.585538], [2.759792, 5.488753, 38.833835], [2.760064, 5.488913, 47.027556], [5.520575, 2.727403, 30.587189], [5.520514, 2.726921, 38.833842], [5.519803, 2.726545, 47.027782]]}}, "run_times": ["r²SCAN relaxation of a strained layer in the DFT code, 4 runs (20 atoms): 35 to 133 s each on 16 vCPUs (AMD EPYC, Intel Xeon).", "r²SCAN bands and permittivity of a strained layer in the DFT code, 2 runs (20 atoms): 89 to 146 s each on 16 vCPUs (AMD EPYC).", "r²SCAN, HSE06, dielectric-dependent hybrid and spin–orbit levels of a strained layer in the DFT code, 2 runs (20 atoms): 167 to 239 s each on 16 vCPUs (AMD EPYC, Intel Xeon).", "r²SCAN relaxation of the superlattice (120 atoms): 280 s on 16 vCPUs (Intel Xeon)."]}